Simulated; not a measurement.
{"formula": "Rb2Zr3OF12", "space_group": "R-3m", "property": "band gap under pressure", "method": {"name": "r²SCAN, from cells of slightly less and more volume with the shape and atoms relaxed, at 0 K", "program": "dft", "known_error": "In our tests of r²SCAN on nine mostly stiff crystals without moments, the gap's dE/d ln V was on average 1.0 eV from the measured one and its dE/dP 7 meV per GPa, though a soft crystal's error per GPa can be many times that."}, "notes": ["The remaining notes are on the crystal's structure and ground state.", "The gap of a halide in r²SCAN is typically 25 to 35% too narrow, by our tests."], "structure": {"cell": {"a": 7.741, "c": 29.829}, "sites": [["Rb", "3a", 0, 0, 0], ["Rb", "3b", 0, 0, 0.5], ["Rb", "6c", 0, 0, 0.1371], ["Zr", "18h", 0.151, 0.849, 0.273], ["O", "6c", 0, 0, 0.2876], ["F", "18f", 0.3513, 0, 0], ["F", "18h", 0.1119, 0.8881, 0.5944], ["F", "18h", 0.1439, 0.8561, 0.2065], ["F", "18h", 0.1636, 0.8364, 0.9257]], "relaxed_in": "r²SCAN", "starting_structure": "a measured one from the Crystallography Open Database"}, "values": {"gap_slope_with_pressure_meV_per_GPa": 46.7, "gap_slope_with_log_volume_eV": -2.67, "least_direct_gap_slope_with_log_volume_eV": -2.68, "hydrostatic_bulk_modulus_GPa": 57.2}, "ground_state": {"method": "r²SCAN", "program": "dft", "energy_above_hull_meV_per_atom": 0, "band_gap_eV": 6.23, "magnetic_order": "none"}, "notes_on_the_results": {"notes": ["With 2% less and more volume (steps of 0.02 in ln V), and the shape and atoms relaxed, the pressure changes by +1.22 and −1.07 GPa, which is a bulk modulus of 57.2 GPa. Each 1% of volume changes a by 0.18% and c by 0.64%.", "The r²SCAN gap changes by +53 meV when squeezed and by −53 meV when stretched, so dE/d ln V is −2.67 eV and dE/dP is 46.7 meV per GPa.", "The gap stays direct, so the least direct gap has nearly the same slope."]}, "run_times": {"this_property": ["r²SCAN relaxation in a fixed cell, 5 runs (36 atoms, 108 k-points): from 15 s (1 step) to 41 s (6 steps) on 16 vCPUs (AMD EPYC), summing to 2.1 min.", "r²SCAN single point with band energies, 3 runs (36 atoms, 25 k-points): from 12 s to 16 s (both of those: bands at 28 k-points) on 16 vCPUs, summing to 40 s.", "Together these used 44 vCPU-minutes."]}}